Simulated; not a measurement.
{"formula": "Zn3MnSe4", "space_group": "P-43m", "property": "magnetic ordering temperature, exchange couplings and magnons", "method": {"name": "r²SCAN fit to collinear orders' energies, with a classical Monte Carlo", "program": "The DFT code and UppASD 6.0.2", "known_error": "On insulators in our tests, it came within a quarter of the measured ordering temperature for 8 of 17, and was mostly too high."}, "notes": ["The couplings are from the energies of collinear orders, with the relaxed crystal held. 10 runs were made, in cells of up to 32 atoms. The k-meshes have 12 to 32 points.", "The magnons are from linear spin-wave theory without anisotropy.", "The Curie–Weiss temperature is much rougher than an ordering temperature, and can have the wrong sign where couplings compete.", "A coupling's neighbours are the number of such pairs that an atom of its first site has, on average.", "With the same couplings, quantum spins S would have mean-field and Curie–Weiss temperatures (S + 1)/S times as large as these classical ones.", "For Cr, Mn, Fe and Ni, r²SCAN's couplings are about 1.2 to 2.2 times too strong (judging by Alaei et al., arXiv:2504.15764). Classical spins order too low, which partly hides that in the temperature.", "The remaining notes are on the crystal's structure and ground state.", "r²SCAN can choose the wrong magnetic order, or give one to a crystal that really has none."], "caution": "Some of these results are doubtful; see the notes after them.", "values": {"neel_temperature_K": 9.8, "mean_field_temperature_K": 21, "curie_weiss_temperature_K": -62, "model_keeps_the_order": true, "magnon_bandwidth_meV": 4.0, "fastest_magnon_speed_km_per_s": 3.4, "slowest_magnon_speed_km_per_s": 0.87, "mean_spins_with_what_they_induce_μB": {"Mn": 5.0}, "chief_couplings": [{"pair": "Mn–Mn", "distance_Å": 5.72, "neighbours": 6, "spins": "67% opposed", "J_meV": -0.29}, {"pair": "Mn–Mn", "distance_Å": 8.09, "neighbours": 12, "spins": "67% opposed", "J_meV": -1.19}]}, "structure": {"cell": {"a": 5.719}, "sites": [["Zn", "3c", 0, 0.5, 0.5], ["Mn", "1a", 0, 0, 0], ["Se", "4e", 0.2545, 0.2545, 0.2545]], "relaxed_in": "r²SCAN", "starting_structure": "a calculated one, made by putting other elements into a structure from the Materials Project or the Crystallography Open Database and relaxing it with the learned potential PET-OMat"}, "ground_state": {"method": "r²SCAN", "program": "dft", "energy_above_hull_meV_per_atom": 13, "magnetic_order": "antiferromagnetic"}, "notes_on_the_results": {"notes": ["They are fitted to E = −Σ J e·e over pairs of unit vectors, so a positive J favours parallel spins. There are 2 couplings, out to 8.1 Å, which take in those of longer bonds. The fit misses the energies by 0.18 meV per spin, where those energies span 11 meV per spin. So large a misfit could hide weak couplings that matter, so the results are rough.", "All of one atom's couplings add up to: Mn +5.34 meV. In such a sum each counts as positive where it favours this order. In the model, parallel spins lie 11 meV per spin above this order, with the structure held.", "In the model this order is stable against every small turn, so no spiral, canting or other order lies lower.", "Couplings that oppose this order cancel 50% of those that favour it. The Monte Carlo's figure is sensitive to errors in that share.", "The remaining notes are on the crystal's structure and ground state.", "Without a U, the gap in r²SCAN of a compound with moments on an open d shell can be several times too narrow."]}, "run_times": {"this_property": ["r²SCAN single point, 10 runs (spin-polarised): from 9 s (16 atoms, 3×3×3 k-mesh) to 47 s (32 atoms, 12 k-points) on 4 vCPUs (AMD EPYC), summing to 4.3 min.", "UppASD, classical Heisenberg Monte Carlo temperature scan with the model's ground state and spin waves (2 spins and 18 couplings per cell, supercells of some thousands of spins): 31 s on 16 vCPUs (AMD EPYC).", "Together these used 26 vCPU-minutes."]}}